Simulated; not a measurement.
{"formula": "UNi2Si2", "space_group": "I4/mmm", "property": "magnetic ground state among collinear orders", "method": {"name": "r²SCAN", "program": "dft", "known_error": "On compounds of Ce, Yb and the actinides in our tests, it told rightly whether a magnet has a net moment or is an antiferromagnet in 29 of 41, and gave moments to 30 of 43 that have no magnetic order."}, "notes": ["The moments are spins alone, and a site's is that within a sphere whose radius is about 0.4 of its atom's shortest bond.", "The values with spin–orbit coupling rest on a further run, with no atom moved and the spins started along c. All the others leave it out.", "A partly filled 5f shell has several states in r²SCAN, and a calculation can end in one that is up to 0.1 eV per atom above the lowest, with another gap and another ranking of the magnetic orders. In our tests, r²SCAN's volumes for metals with moments on uranium ran from 4% too small to 7% too large.", "The moments on uranium are the spins alone, without the orbital moment, which opposes the spin and is usually as large or larger. The real moments on uranium, and their order, may be quite different, and in many such metals they vanish.", "The fillings of the 5f orbitals in these states weren't compared, so some of the difference between them may not be a coupling of the spins.", "DFT can miss strong correlation in the 5f bands of uranium, so the real states at the Fermi level may be quite different.", "r²SCAN can give a metal moments that are too large, or that the real one lacks, and can choose the wrong order."], "caution": "Some of these results are doubtful; see the notes after them.", "structure": {"cell": {"a": 4.009, "c": 9.295}, "sites": [["U", "2a", 0, 0, 0], ["Ni", "4d", 0, 0.5, 0.25], ["Si", "4e", 0, 0, 0.3719]], "relaxed_in": "r²SCAN", "starting_structure": "a measured one from the Crystallography Open Database"}, "values": {"magnetic_order": "antiferromagnetic", "kind_of_order_is_decided_in_this_method": true, "net_moment_μB_per_formula_unit": 0.0, "site_moments_μB": {"U": [2.13, -2.13]}, "with_spin_orbit": {"sizes_of_spin_moments_μB": {"U": 1.93}}, "without_it_on_the_same_k_points": {"sizes_of_spin_moments_μB": {"U": 2.13}}, "list_of_orders": [{"order": "the ground state's order (spins opposed in none of the U–U pairs at 4.00 Å and all at 5.45 Å)", "energy_meV_per_magnetic_atom": -105}, {"order": "spins opposed in all of the U–U pairs at 4.00 Å and half at 5.45 Å", "energy_meV_per_magnetic_atom": -96}, {"order": "parallel spins", "energy_meV_per_magnetic_atom": 0}, {"order": "spins opposed in half of the U–U pairs at 4.00 Å and half at 5.45 Å", "energy_meV_per_magnetic_atom": 76}]}, "measured": ["The measured magnetic order of its U atoms is ferrimagnetic, k = (0, 0, 2/3) with a net moment, by neutron diffraction, on a single crystal, at low temperature (Rebelsky et al., Journal of Applied Physics, 1991).", "The measured ordered moment of its U atoms is 2.7 μB (quoted by Amorese et al., arXiv:2004.13419, 2020). In U the orbital moment opposes the spin and is often the larger, so the measured moment can't be compared with a calculated spin, and any nearness of the two is chance.", "A real order can be non-collinear, or repeat over a longer distance than any of the few arrangements that are calculated.", "An ordered moment that is measured by neutrons includes the orbital part, and in an antiferromagnet is lowered by zero-point fluctuations of the spins, while a calculated one is the spin within a sphere."], "ground_state": {"method": "r²SCAN", "program": "dft", "energy_above_hull_meV_per_atom": 0}, "notes_on_the_results": {"notes": ["By their coarse meshes of k-points, the list's energies can be several meV off.", "Spins are parallel out to 4.01 Å, and opposed in all of the U–U pairs at 5.44 Å and in none at 5.67 Å. The spins form alternating (001) layers, 4.6 Å apart.", "This is the lowest state found from five collinear starts. The list's distances and energies, per U, are from rougher runs with fewer k-points, on the structure relaxed from parallel spins. With the two compared states relaxed and with the full k-points, this state lies 102 meV per U below parallel spins. The list leaves out the state without moments, which lies at +590."]}}